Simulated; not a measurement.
{"material": "amorphous Ga₀.₉Ta₀.₁O₁.₆ on GaN", "family": "amorphous insulators on GaN and silicon carbide", "design": {"channel": "GaN", "host": "Ga", "guest": "Ta", "share": 0.1, "nitrogen": 0}, "what": "one periodic stack of amorphous Ga₀.₉Ta₀.₁O₁.₆ and GaN(0001), with two interfaces", "formula": "Ga163Ta5H18N120O86", "method": "Quenched from the melt with the learned potential PET-MAD, and partly relaxed in r²SCAN with the channel's inner planes held. The barriers use this stack's line-up, HSE06 edges for the channel, and dielectric-dependent PBE0 edges for the vibrating glass. The channel is two mirrored halves, whose backs are capped with hydrogen and face each other across a gap.", "check_against_measurements": {"summary": "Barriers for holes were compared with 18 photoemission values from three groups, mostly of simple oxides on GaN. A change of insulator within one group's values was 0.63 eV off, against 1.03 eV for predicting no change, but among the metal oxides alone it was hardly better than predicting no change. Barriers for electrons failed the same check (1.6 eV off, no better than no change), and oxynitrides, the interface's own dipole and the other properties are unchecked.", "properties": {"barrier for holes": {"bar": "missed, with an error in a change of 0.63 eV, where 0.5 was allowed and predicting no change gives 1.03", "least_change_taken_as_resolved": "0.65 eV"}}, "failed": {"barrier for electrons": "an error in a change of 1.63 eV, against a bar of 0.50 and 1.60 for predicting no change"}}, "known_limit": "Against 12 measured cases on GaN and SiC, ten of this method's conduction edges were within about 0.8 eV, as often high as low. MgO's was about 3 eV too low, and that of an oxide of Al and Ti 1.5 eV too high. So a change in the barrier for electrons between insulators was no better than predicting none.", "caveats": ["By our own rule, a cell is partly crystallised if its cations' strongest Bragg peak is over half a perfect crystal's. Glassy ones have 0.15 to 0.4 of it, and some lie between.", "The hybrid's gaps of these glasses can miss those of real films by about 2 eV either way. Silica's is 9.9 eV against a measured 8.9 (Afanas'ev and Stesmans, 2000), and MgO's barriers on GaN are 2.3 eV for holes and 0.1 for electrons, against a measured 1.2 and 2.8 (Supardan and colleagues, 2019)."], "against_photoemission": "This very pair wasn't compared. In the check's Ga₂O₃ on GaN, the insulator's conduction edge over the channel's valence edge is 0.38 eV below one group's measured value, and the barrier for holes is within 0.1 eV of one group's measured value. This design may miss by another amount.", "quench_ps": 14.4, "partly_crystallised": false, "strongest_bragg_peak_of_the_cations": 0.286, "barriers_ev": {"electrons": 0.428, "holes": 1.415}, "r2scan_gap_at_one_k_point_ev": 2.375, "largest_force_left_ev_angstrom": 0.065, "structure_from_learned_potential": {"lattice_angstrom": [[9.567, 5.524, 0.0], [-9.567, 5.524, 0.0], [0.0, 0.0, 46.748]], "sites_fractional": [["Ga", 0.0011, 0.4961, 0.5982], ["Ga", 0.1695, 0.8325, 0.5992], ["Ga", 0.9972, 0.0041, 0.601], ["Ga", 0.1734, 0.3349, 0.6009], ["Ga", 0.3376, 0.6682, 0.6], ["Ga", 0.3306, 0.16, 0.602], ["Ga", 0.501, 0.4999, 0.6005], ["Ga", 0.6677, 0.835, 0.6005], ["Ga", 0.5006, 0.001, 0.5992], ["Ga", 0.6663, 0.3313, 0.6001], ["Ga", 0.8354, 0.6669, 0.6009], ["Ga", 0.8307, 0.1674, 0.5996], ["N", 0.1681, 0.6643, 0.5862], ["N", 0.3334, 0.9991, 0.5859], ["N", 0.1676, 0.1656, 0.5872], ["N", 0.3359, 0.5002, 0.5862], ["N", 0.5022, 0.8355, 0.5859], ["N", 0.4966, 0.3295, 0.5875], ["N", 0.6692, 0.6671, 0.5872], ["N", 0.8329, 0.0009, 0.586], ["N", 0.6652, 0.1678, 0.5854], ["N", 0.8341, 0.5001, 0.5866], ["N", 0.0003, 0.8358, 0.588], ["N", 0.004, 0.3298, 0.5864], ["Ga", 0.1674, 0.6664, 0.5445], ["Ga", 0.3337, 0.0006, 0.5445], ["Ga", 0.167, 0.1666, 0.5453], ["Ga", 0.3336, 0.4998, 0.5447], ["Ga", 0.5005, 0.8337, 0.5446], ["Ga", 0.499, 0.3323, 0.5454], ["Ga", 0.6669, 0.6669, 0.5451], ["Ga", 0.8333, 0.0, 0.5447], ["Ga", 0.6664, 0.1668, 0.5443], ["Ga", 0.833, 0.5, 0.5447], ["Ga", 0.9998, 0.8339, 0.5453], ["Ga", 0.0008, 0.3321, 0.5447], ["N", 0.0, 0.5, 0.5309], ["N", 0.1667, 0.8333, 0.5309], ["N", 0.0, 0.0, 0.5309], ["N", 0.1667, 0.3333, 0.5309], ["N", 0.3333, 0.6667, 0.5309], ["N", 0.3333, 0.1667, 0.5309], ["N", 0.5, 0.5, 0.5309], ["N", 0.6667, 0.8333, 0.5309], ["N", 0.5, 0.0, 0.5309], ["N", 0.6667, 0.3333, 0.5309], ["N", 0.8333, 0.6667, 0.5309], ["N", 0.8333, 0.1667, 0.5309], ["Ga", 0.0, 0.5, 0.4891], ["Ga", 0.1667, 0.8333, 0.4891], ["Ga", 0.0, 0.0, 0.4891], ["Ga", 0.1667, 0.3333, 0.4891], ["Ga", 0.3333, 0.6667, 0.4891], ["Ga", 0.3333, 0.1667, 0.4891], ["Ga", 0.5, 0.5, 0.4891], ["Ga", 0.6667, 0.8333, 0.4891], ["Ga", 0.5, 0.0, 0.4891], ["Ga", 0.6667, 0.3333, 0.4891], ["Ga", 0.8333, 0.6667, 0.4891], ["Ga", 0.8333, 0.1667, 0.4891], ["N", 0.1667, 0.6667, 0.4754], ["N", 0.3333, 1.0, 0.4754], ["N", 0.1667, 0.1667, 0.4754], ["N", 0.3333, 0.5, 0.4754], ["N", 0.5, 0.8333, 0.4754], ["N", 0.5, 0.3333, 0.4754], ["N", 0.6667, 0.6667, 0.4754], ["N", 0.8333, 1.0, 0.4754], ["N", 0.6667, 0.1667, 0.4754], ["N", 0.8333, 0.5, 0.4754], ["N", 0.0, 0.8333, 0.4754], ["N", 1.0, 0.3333, 0.4754], ["Ga", 0.1667, 0.6667, 0.4335], ["Ga", 0.3333, 1.0, 0.4335], ["Ga", 0.1667, 0.1667, 0.4335], ["Ga", 0.3333, 0.5, 0.4335], ["Ga", 0.5, 0.8333, 0.4335], ["Ga", 0.5, 0.3333, 0.4335], ["Ga", 0.6667, 0.6667, 0.4335], ["Ga", 0.8333, 1.0, 0.4335], ["Ga", 0.6667, 0.1667, 0.4335], ["Ga", 0.8333, 0.5, 0.4335], ["Ga", 0.0, 0.8333, 0.4335], ["Ga", 1.0, 0.3333, 0.4335], ["N", 0.0, 0.5, 0.4198], ["N", 0.1667, 0.8333, 0.4198], ["N", 0.0, 0.0, 0.4198], ["N", 0.1667, 0.3333, 0.4198], ["N", 0.3333, 0.6667, 0.4198], ["N", 0.3333, 0.1667, 0.4198], ["N", 0.5, 0.5, 0.4198], ["N", 0.6667, 0.8333, 0.4198], ["N", 0.5, 0.0, 0.4198], ["N", 0.6667, 0.3333, 0.4198], ["N", 0.8333, 0.6667, 0.4198], ["N", 0.8333, 0.1667, 0.4198], ["Ga", 0.0, 0.5, 0.378], ["Ga", 0.1667, 0.8333, 0.378], ["Ga", 0.0, 0.0, 0.378], ["Ga", 0.1667, 0.3333, 0.378], ["Ga", 0.3333, 0.6667, 0.378], ["Ga", 0.3333, 0.1667, 0.378], ["Ga", 0.5, 0.5, 0.378], ["Ga", 0.6667, 0.8333, 0.378], ["Ga", 0.5, 0.0, 0.378], ["Ga", 0.6667, 0.3333, 0.378], ["Ga", 0.8333, 0.6667, 0.378], ["Ga", 0.8333, 0.1667, 0.378], ["N", 0.1667, 0.6667, 0.3643], ["N", 0.3333, 1.0, 0.3643], ["N", 0.1667, 0.1667, 0.3643], ["N", 0.3333, 0.5, 0.3643], ["N", 0.5, 0.8333, 0.3643], ["N", 0.5, 0.3333, 0.3643], ["N", 0.6667, 0.6667, 0.3643], ["N", 0.8333, 1.0, 0.3643], ["N", 0.6667, 0.1667, 0.3643], ["N", 0.8333, 0.5, 0.3643], ["N", 0.0, 0.8333, 0.3643], ["N", 1.0, 0.3333, 0.3643], ["H", 0.3333, 1.0, 0.3424], ["H", 0.1667, 0.1667, 0.3424], ["H", 0.3333, 0.5, 0.3424], ["H", 0.5, 0.8333, 0.3424], ["H", 0.6667, 0.6667, 0.3424], ["H", 0.6667, 0.1667, 0.3424], ["H", 0.8333, 0.5, 0.3424], ["H", 0.0, 0.8333, 0.3424], ["H", 1.0, 0.3333, 0.3424], ["Ga", 0.0063, 0.4997, 0.9988], ["Ga", 0.1631, 0.8349, 0.0003], ["Ga", 0.0009, 0.0014, 0.002], ["Ga", 0.1728, 0.3301, 0.0011], ["Ga", 0.3332, 0.6636, 0.0005], ["Ga", 0.3373, 0.1708, 0.0007], ["Ga", 0.5049, 0.5007, 0.9984], ["Ga", 0.6682, 0.8359, 0.0005], ["Ga", 0.4982, 0.9976, 0.0005], ["Ga", 0.6765, 0.3373, 0.9973], ["Ga", 0.8362, 0.6664, 0.9999], ["Ga", 0.8366, 0.1665, 1.0], ["N", 0.1684, 0.669, 0.0128], ["N", 0.333, 0.0007, 0.0137], ["N", 0.1697, 0.1646, 0.015], ["N", 0.3394, 0.5012, 0.0141], ["N", 0.4989, 0.8315, 0.0139], ["N", 0.5084, 0.3356, 0.013], ["N", 0.6688, 0.6684, 0.0128], ["N", 0.8327, 0.0009, 0.0147], ["N", 0.6671, 0.1665, 0.0122], ["N", 0.8403, 0.5011, 0.0134], ["N", 0.9983, 0.8326, 0.0147], ["N", 0.0045, 0.3326, 0.0137], ["Ga", 0.1665, 0.6668, 0.0551], ["Ga", 0.3331, 0.0001, 0.0554], ["Ga", 0.1672, 0.1665, 0.0561], ["Ga", 0.3348, 0.5003, 0.0555], ["Ga", 0.4998, 0.833, 0.0556], ["Ga", 0.5019, 0.3341, 0.0549], ["Ga", 0.6668, 0.6666, 0.055], ["Ga", 0.833, 0.0003, 0.0559], ["Ga", 0.6668, 0.1673, 0.0548], ["Ga", 0.8343, 0.4999, 0.055], ["Ga", 0.9995, 0.8328, 0.0559], ["Ga", 0.0006, 0.3334, 0.0553], ["N", 0.0, 0.5, 0.0692], ["N", 0.1667, 0.8333, 0.0692], ["N", 0.0, 0.0, 0.0692], ["N", 0.1667, 0.3333, 0.0692], ["N", 0.3333, 0.6667, 0.0692], ["N", 0.3333, 0.1667, 0.0692], ["N", 0.5, 0.5, 0.0692], ["N", 0.6667, 0.8333, 0.0692], ["N", 0.5, 0.0, 0.0692], ["N", 0.6667, 0.3333, 0.0692], ["N", 0.8333, 0.6667, 0.0692], ["N", 0.8333, 0.1667, 0.0692], ["Ga", 0.0, 0.5, 0.1111], ["Ga", 0.1667, 0.8333, 0.1111], ["Ga", 0.0, 0.0, 0.1111], ["Ga", 0.1667, 0.3333, 0.1111], ["Ga", 0.3333, 0.6667, 0.1111], ["Ga", 0.3333, 0.1667, 0.1111], ["Ga", 0.5, 0.5, 0.1111], ["Ga", 0.6667, 0.8333, 0.1111], ["Ga", 0.5, 0.0, 0.1111], ["Ga", 0.6667, 0.3333, 0.1111], ["Ga", 0.8333, 0.6667, 0.1111], ["Ga", 0.8333, 0.1667, 0.1111], ["N", 0.1667, 0.6667, 0.1248], ["N", 0.3333, 1.0, 0.1248], ["N", 0.1667, 0.1667, 0.1248], ["N", 0.3333, 0.5, 0.1248], ["N", 0.5, 0.8333, 0.1248], ["N", 0.5, 0.3333, 0.1248], ["N", 0.6667, 0.6667, 0.1248], ["N", 0.8333, 1.0, 0.1248], ["N", 0.6667, 0.1667, 0.1248], ["N", 0.8333, 0.5, 0.1248], ["N", 0.0, 0.8333, 0.1248], ["N", 1.0, 0.3333, 0.1248], ["Ga", 0.1667, 0.6667, 0.1667], ["Ga", 0.3333, 1.0, 0.1667], ["Ga", 0.1667, 0.1667, 0.1667], ["Ga", 0.3333, 0.5, 0.1667], ["Ga", 0.5, 0.8333, 0.1667], ["Ga", 0.5, 0.3333, 0.1667], ["Ga", 0.6667, 0.6667, 0.1667], ["Ga", 0.8333, 1.0, 0.1667], ["Ga", 0.6667, 0.1667, 0.1667], ["Ga", 0.8333, 0.5, 0.1667], ["Ga", 0.0, 0.8333, 0.1667], ["Ga", 1.0, 0.3333, 0.1667], ["N", 0.0, 0.5, 0.1804], ["N", 0.1667, 0.8333, 0.1804], ["N", 0.0, 0.0, 0.1804], ["N", 0.1667, 0.3333, 0.1804], ["N", 0.3333, 0.6667, 0.1804], ["N", 0.3333, 0.1667, 0.1804], ["N", 0.5, 0.5, 0.1804], ["N", 0.6667, 0.8333, 0.1804], ["N", 0.5, 0.0, 0.1804], ["N", 0.6667, 0.3333, 0.1804], ["N", 0.8333, 0.6667, 0.1804], ["N", 0.8333, 0.1667, 0.1804], ["Ga", 0.0, 0.5, 0.2222], ["Ga", 0.1667, 0.8333, 0.2222], ["Ga", 0.0, 0.0, 0.2222], ["Ga", 0.1667, 0.3333, 0.2222], ["Ga", 0.3333, 0.6667, 0.2222], ["Ga", 0.3333, 0.1667, 0.2222], ["Ga", 0.5, 0.5, 0.2222], ["Ga", 0.6667, 0.8333, 0.2222], ["Ga", 0.5, 0.0, 0.2222], ["Ga", 0.6667, 0.3333, 0.2222], ["Ga", 0.8333, 0.6667, 0.2222], ["Ga", 0.8333, 0.1667, 0.2222], ["N", 0.1667, 0.6667, 0.2359], ["N", 0.3333, 1.0, 0.2359], ["N", 0.1667, 0.1667, 0.2359], ["N", 0.3333, 0.5, 0.2359], ["N", 0.5, 0.8333, 0.2359], ["N", 0.5, 0.3333, 0.2359], ["N", 0.6667, 0.6667, 0.2359], ["N", 0.8333, 1.0, 0.2359], ["N", 0.6667, 0.1667, 0.2359], ["N", 0.8333, 0.5, 0.2359], ["N", 0.0, 0.8333, 0.2359], ["N", 1.0, 0.3333, 0.2359], ["H", 0.3333, 1.0, 0.2577], ["H", 0.1667, 0.1667, 0.2577], ["H", 0.3333, 0.5, 0.2577], ["H", 0.5, 0.8333, 0.2577], ["H", 0.6667, 0.6667, 0.2577], ["H", 0.6667, 0.1667, 0.2577], ["H", 0.8333, 0.5, 0.2577], ["H", 0.0, 0.8333, 0.2577], ["H", 1.0, 0.3333, 0.2577], ["Ga", 0.1451, 0.446, 0.7501], ["O", 0.8686, 0.0022, 0.8119], ["O", 0.8408, 0.1657, 0.9601], ["O", 0.3119, 0.9976, 0.9093], ["Ga", 0.4628, 0.9599, 0.7834], ["Ga", 0.612, 0.2675, 0.8929], ["Ga", 0.4776, 0.104, 0.846], ["O", 0.5184, 0.5036, 0.6403], ["O", 0.5558, 0.6595, 0.7958], ["Ga", 0.5449, 0.2883, 0.7103], ["O", 0.2967, 0.6128, 0.7362], ["O", 0.5543, 0.0738, 0.8149], ["O", 0.9893, 0.5931, 0.6849], ["O", 0.4878, 0.6822, 0.6846], ["O", 0.7573, 0.6061, 0.9049], ["O", 0.9886, 0.0403, 0.6405], ["O", 0.3064, 0.4453, 0.7697], ["Ga", 0.2077, 0.7114, 0.7781], ["Ga", 0.9767, 0.1471, 0.7125], ["Ga", 0.8774, 0.6013, 0.8175], ["O", 0.0172, 0.9877, 0.8632], ["O", 0.6441, 0.9783, 0.7788], ["O", 0.111, 0.885, 0.6857], ["O", 0.5805, 0.7553, 0.7358], ["O", 0.4293, 0.3186, 0.7999], ["O", 0.1352, 0.0983, 0.804], ["O", 0.5545, 0.0795, 0.8801], ["O", 0.9768, 0.9923, 0.9634], ["O", 0.8003, 0.1633, 0.638], ["Ga", 0.6898, 0.5049, 0.939], ["O", 0.775, 0.1062, 0.8529], ["O", 0.2922, 0.0349, 0.8519], ["O", 0.9827, 0.442, 0.7286], ["O", 0.7887, 0.3102, 0.6886], ["Ta", 0.634, 0.9427, 0.8805], ["O", 0.2228, 0.3416, 0.6403], ["O", 0.4906, 0.149, 0.684], ["O", 0.635, 0.4793, 0.6941], ["O", 0.221, 0.1792, 0.9031], ["O", 0.5395, 0.3412, 0.9178], ["Ga", 0.9831, 0.9509, 0.7855], ["O", 0.1014, 0.3025, 0.8132], ["O", 0.9964, 0.4647, 0.6369], ["O", 0.5661, 0.2972, 0.8553], ["O", 0.665, 0.0085, 0.6804], ["Ga", 0.5627, 0.3806, 0.7686], ["O", 0.3901, 0.7531, 0.7869], ["O", 0.4532, 0.9598, 0.9613], ["O", 0.781, 0.061, 0.907], ["O", 0.3142, 0.4484, 0.915], ["Ga", 0.7878, 0.6995, 0.7591], ["O", 0.2197, 0.3393, 0.9633], ["O", 0.1904, 0.5203, 0.6817], ["O", 0.4162, 0.2752, 0.7385], ["Ga", 0.8743, 0.3326, 0.9409], ["O", 0.7122, 0.8245, 0.8744], ["O", 0.2745, 0.5774, 0.8335], ["O", 0.1474, 0.8641, 0.9611], ["O", 0.9841, 0.2405, 0.6796], ["O", 0.5289, 0.4862, 0.9594], ["Ga", 0.2461, 0.2904, 0.7941], ["O", 0.2882, 0.1115, 0.6413], ["Ta", 0.8466, 0.7689, 0.8832], ["Ga", 0.164, 0.1635, 0.657], ["O", 0.3343, 0.653, 0.96], ["Ga", 0.9763, 0.8374, 0.943], ["Ga", 0.6676, 0.4883, 0.6555], ["Ga", 0.0925, 0.4636, 0.8194], ["O", 0.7357, 0.3723, 0.9585], ["Ga", 0.5214, 0.8464, 0.6602], ["O", 0.7971, 0.3192, 0.9026], ["O", 0.6809, 0.8595, 0.6395], ["O", 0.4897, 0.0019, 0.639], ["Ga", 0.3257, 0.9764, 0.663], ["Ta", 0.4657, 0.6633, 0.8287], ["O", 0.8832, 0.963, 0.6999], ["Ga", 0.5572, 0.4204, 0.83], ["Ga", 0.5538, 0.5883, 0.7107], ["O", 0.8914, 0.7105, 0.726], ["O", 0.3774, 0.4382, 0.698], ["O", 0.8497, 0.6836, 0.8489], ["Ta", 0.1835, 0.0091, 0.8842], ["O", 0.8407, 0.6513, 0.6419], ["O", 0.696, 0.4735, 0.802], ["O", 0.0335, 0.3367, 0.9167], ["Ga", 0.9982, 0.6248, 0.7237], ["Ga", 0.6503, 0.1618, 0.6624], ["O", 0.6671, 0.3212, 0.7424], ["O", 0.967, 0.5118, 0.8309], ["Ga", 0.8833, 0.2296, 0.8841], ["Ga", 0.3208, 0.0032, 0.947], ["Ga", 0.2449, 0.9492, 0.7537], ["O", 0.664, 0.3321, 0.6398], ["O", 0.8589, 0.8762, 0.92], ["Ga", 0.7069, 0.0182, 0.8167], ["O", 0.6563, 0.8665, 0.9613], ["Ga", 0.7118, 0.94, 0.7462], ["Ga", 0.8287, 0.9991, 0.9423], ["O", 0.045, 0.2542, 0.8656], ["O", 0.1111, 0.27, 0.7385], ["Ga", 0.1653, 0.308, 0.8959], ["O", 0.8393, 0.8886, 0.7581], ["O", 0.1763, 0.82, 0.6383], ["O", 0.9184, 0.7442, 0.7889], ["O", 0.3489, 0.1729, 0.9608], ["Ga", 0.4448, 0.6453, 0.7637], ["O", 0.6147, 0.551, 0.7491], ["O", 0.3806, 0.6707, 0.6377], ["O", 0.0976, 0.5224, 0.7811], ["Ga", 0.0055, 0.906, 0.7135], ["Ga", 0.3783, 0.335, 0.9375], ["Ga", 0.2745, 0.289, 0.7212], ["O", 0.158, 0.7513, 0.7418], ["Ga", 0.3234, 0.6837, 0.7004], ["Ga", 0.0179, 0.7378, 0.6605], ["O", 0.4304, 0.0223, 0.7494], ["Ga", 0.8212, 0.0234, 0.6595], ["O", 0.1599, 0.1481, 0.6962], ["O", 0.1043, 0.9868, 0.7481], ["Ta", 0.9937, 0.4171, 0.6741], ["Ga", 0.1946, 0.4706, 0.9434], ["Ga", 0.0177, 0.119, 0.8353], ["O", 0.8435, 0.6667, 0.9604], ["O", 0.5048, 0.537, 0.8473], ["Ga", 0.7969, 0.2807, 0.728], ["O", 0.3659, 0.8447, 0.6826], ["O", 0.0352, 0.4797, 0.9598], ["O", 0.5531, 0.8572, 0.8407], ["O", 0.2516, 0.885, 0.7914], ["O", 0.82, 0.1292, 0.7343], ["O", 0.5, 0.83, 0.9073], ["Ga", 0.3632, 0.5135, 0.6597], ["O", 0.0399, 0.83, 0.9015], ["Ga", 0.4817, 0.8175, 0.9455]]}, "structure_after_r2scan": {"lattice_angstrom": [[9.567, 5.524, 0.0], [-9.567, 5.524, 0.0], [0.0, 0.0, 46.748]], "sites_fractional": [["Ga", 0.9996, 0.4958, 0.5985], ["Ga", 0.1681, 0.8323, 0.5995], ["Ga", 0.9959, 0.0042, 0.6011], ["Ga", 0.1723, 0.3349, 0.6009], ["Ga", 0.3366, 0.6679, 0.5998], ["Ga", 0.3294, 0.16, 0.6019], ["Ga", 0.4997, 0.4997, 0.6005], ["Ga", 0.6666, 0.8348, 0.6006], ["Ga", 0.4996, 0.0009, 0.599], ["Ga", 0.6653, 0.3312, 0.6001], ["Ga", 0.834, 0.6665, 0.6008], ["Ga", 0.8295, 0.167, 0.5999], ["N", 0.1668, 0.6643, 0.5864], ["N", 0.3321, 0.9988, 0.586], ["N", 0.1667, 0.1657, 0.5872], ["N", 0.335, 0.5001, 0.5861], ["N", 0.5014, 0.8355, 0.5859], ["N", 0.4957, 0.3295, 0.5875], ["N", 0.6681, 0.6671, 0.5872], ["N", 0.8317, 0.0009, 0.5861], ["N", 0.6646, 0.1678, 0.5855], ["N", 0.8332, 0.4999, 0.5866], ["N", 0.9992, 0.8358, 0.5881], ["N", 0.0028, 0.3298, 0.5866], ["Ga", 0.1672, 0.6665, 0.5446], ["Ga", 0.3335, 0.0005, 0.5446], ["Ga", 0.1669, 0.1667, 0.5453], ["Ga", 0.3335, 0.4998, 0.5447], ["Ga", 0.5005, 0.8338, 0.5446], ["Ga", 0.4989, 0.3323, 0.5453], ["Ga", 0.6669, 0.667, 0.5451], ["Ga", 0.8331, 0.0001, 0.5448], ["Ga", 0.6664, 0.1669, 0.5443], ["Ga", 0.8329, 0.5, 0.5447], ["Ga", 0.9996, 0.834, 0.5453], ["Ga", 0.0007, 0.3322, 0.5448], ["N", 0.0, 0.5, 0.5309], ["N", 0.1667, 0.8333, 0.5309], ["N", 0.0, 0.0, 0.5309], ["N", 0.1667, 0.3333, 0.5309], ["N", 0.3333, 0.6667, 0.5309], ["N", 0.3333, 0.1667, 0.5309], ["N", 0.5, 0.5, 0.5309], ["N", 0.6667, 0.8333, 0.5309], ["N", 0.5, 0.0, 0.5309], ["N", 0.6667, 0.3333, 0.5309], ["N", 0.8333, 0.6667, 0.5309], ["N", 0.8333, 0.1667, 0.5309], ["Ga", 0.0, 0.5, 0.4891], ["Ga", 0.1667, 0.8333, 0.4891], ["Ga", 0.0, 0.0, 0.4891], ["Ga", 0.1667, 0.3333, 0.4891], ["Ga", 0.3333, 0.6667, 0.4891], ["Ga", 0.3333, 0.1667, 0.4891], ["Ga", 0.5, 0.5, 0.4891], ["Ga", 0.6667, 0.8333, 0.4891], ["Ga", 0.5, 0.0, 0.4891], ["Ga", 0.6667, 0.3333, 0.4891], ["Ga", 0.8333, 0.6667, 0.4891], ["Ga", 0.8333, 0.1667, 0.4891], ["N", 0.1667, 0.6667, 0.4754], ["N", 0.3333, 1.0, 0.4754], ["N", 0.1667, 0.1667, 0.4754], ["N", 0.3333, 0.5, 0.4754], ["N", 0.5, 0.8333, 0.4754], ["N", 0.5, 0.3333, 0.4754], ["N", 0.6667, 0.6667, 0.4754], ["N", 0.8333, 1.0, 0.4754], ["N", 0.6667, 0.1667, 0.4754], ["N", 0.8333, 0.5, 0.4754], ["N", 0.0, 0.8333, 0.4754], ["N", 1.0, 0.3333, 0.4754], ["Ga", 0.1667, 0.6667, 0.4335], ["Ga", 0.3333, 1.0, 0.4335], ["Ga", 0.1667, 0.1667, 0.4335], ["Ga", 0.3333, 0.5, 0.4335], ["Ga", 0.5, 0.8333, 0.4335], ["Ga", 0.5, 0.3333, 0.4335], ["Ga", 0.6667, 0.6667, 0.4335], ["Ga", 0.8333, 1.0, 0.4335], ["Ga", 0.6667, 0.1667, 0.4335], ["Ga", 0.8333, 0.5, 0.4335], ["Ga", 0.0, 0.8333, 0.4335], ["Ga", 1.0, 0.3333, 0.4335], ["N", 0.0, 0.5, 0.4198], ["N", 0.1667, 0.8333, 0.4198], ["N", 0.0, 0.0, 0.4198], ["N", 0.1667, 0.3333, 0.4198], ["N", 0.3333, 0.6667, 0.4198], ["N", 0.3333, 0.1667, 0.4198], ["N", 0.5, 0.5, 0.4198], ["N", 0.6667, 0.8333, 0.4198], ["N", 0.5, 0.0, 0.4198], ["N", 0.6667, 0.3333, 0.4198], ["N", 0.8333, 0.6667, 0.4198], ["N", 0.8333, 0.1667, 0.4198], ["Ga", 0.0, 0.5, 0.378], ["Ga", 0.1667, 0.8333, 0.378], ["Ga", 0.0, 0.0, 0.378], ["Ga", 0.1667, 0.3333, 0.378], ["Ga", 0.3333, 0.6667, 0.378], ["Ga", 0.3333, 0.1667, 0.378], ["Ga", 0.5, 0.5, 0.378], ["Ga", 0.6667, 0.8333, 0.378], ["Ga", 0.5, 0.0, 0.378], ["Ga", 0.6667, 0.3333, 0.378], ["Ga", 0.8333, 0.6667, 0.378], ["Ga", 0.8333, 0.1667, 0.378], ["N", 0.1667, 0.6667, 0.3643], ["N", 0.3333, 1.0, 0.3643], ["N", 0.1667, 0.1667, 0.3643], ["N", 0.3333, 0.5, 0.3643], ["N", 0.5, 0.8333, 0.3643], ["N", 0.5, 0.3333, 0.3643], ["N", 0.6667, 0.6667, 0.3643], ["N", 0.8333, 1.0, 0.3643], ["N", 0.6667, 0.1667, 0.3643], ["N", 0.8333, 0.5, 0.3643], ["N", 0.0, 0.8333, 0.3643], ["N", 1.0, 0.3333, 0.3643], ["H", 0.3333, 1.0, 0.3424], ["H", 0.1667, 0.1667, 0.3424], ["H", 0.3333, 0.5, 0.3424], ["H", 0.5, 0.8333, 0.3424], ["H", 0.6667, 0.6667, 0.3424], ["H", 0.6667, 0.1667, 0.3424], ["H", 0.8333, 0.5, 0.3424], ["H", 0.0, 0.8333, 0.3424], ["H", 1.0, 0.3333, 0.3424], ["Ga", 0.0043, 0.4999, 0.9989], ["Ga", 0.1612, 0.8351, 0.0001], ["Ga", 0.9988, 0.0014, 0.0019], ["Ga", 0.1708, 0.3303, 0.0011], ["Ga", 0.3314, 0.6634, 0.0004], ["Ga", 0.3355, 0.1709, 0.0005], ["Ga", 0.5031, 0.5008, 0.9987], ["Ga", 0.6664, 0.8363, 0.0003], ["Ga", 0.496, 0.998, 0.0004], ["Ga", 0.6746, 0.3376, 0.9976], ["Ga", 0.8347, 0.6669, 0.9998], ["Ga", 0.8349, 0.1669, 0.9999], ["N", 0.167, 0.6694, 0.0128], ["N", 0.3312, 0.0008, 0.0136], ["N", 0.1682, 0.1648, 0.0148], ["N", 0.3377, 0.5013, 0.0141], ["N", 0.4972, 0.832, 0.0137], ["N", 0.5067, 0.3356, 0.013], ["N", 0.6675, 0.669, 0.0128], ["N", 0.8309, 0.0012, 0.0146], ["N", 0.6655, 0.1667, 0.0122], ["N", 0.8387, 0.5016, 0.0134], ["N", 0.9969, 0.8329, 0.0146], ["N", 0.0029, 0.3328, 0.0137], ["Ga", 0.1663, 0.6669, 0.0551], ["Ga", 0.3328, 0.0002, 0.0554], ["Ga", 0.167, 0.1665, 0.056], ["Ga", 0.3346, 0.5004, 0.0555], ["Ga", 0.4996, 0.833, 0.0555], ["Ga", 0.5016, 0.334, 0.0549], ["Ga", 0.6667, 0.6669, 0.055], ["Ga", 0.8328, 0.0003, 0.0559], ["Ga", 0.6665, 0.1673, 0.0548], ["Ga", 0.8341, 0.5001, 0.0551], ["Ga", 0.9993, 0.8328, 0.0558], ["Ga", 0.0004, 0.3333, 0.0553], ["N", 0.0, 0.5, 0.0692], ["N", 0.1667, 0.8333, 0.0692], ["N", 0.0, 0.0, 0.0692], ["N", 0.1667, 0.3333, 0.0692], ["N", 0.3333, 0.6667, 0.0692], ["N", 0.3333, 0.1667, 0.0692], ["N", 0.5, 0.5, 0.0692], ["N", 0.6667, 0.8333, 0.0692], ["N", 0.5, 0.0, 0.0692], ["N", 0.6667, 0.3333, 0.0692], ["N", 0.8333, 0.6667, 0.0692], ["N", 0.8333, 0.1667, 0.0692], ["Ga", 0.0, 0.5, 0.1111], ["Ga", 0.1667, 0.8333, 0.1111], ["Ga", 0.0, 0.0, 0.1111], ["Ga", 0.1667, 0.3333, 0.1111], ["Ga", 0.3333, 0.6667, 0.1111], ["Ga", 0.3333, 0.1667, 0.1111], ["Ga", 0.5, 0.5, 0.1111], ["Ga", 0.6667, 0.8333, 0.1111], ["Ga", 0.5, 0.0, 0.1111], ["Ga", 0.6667, 0.3333, 0.1111], ["Ga", 0.8333, 0.6667, 0.1111], ["Ga", 0.8333, 0.1667, 0.1111], ["N", 0.1667, 0.6667, 0.1248], ["N", 0.3333, 1.0, 0.1248], ["N", 0.1667, 0.1667, 0.1248], ["N", 0.3333, 0.5, 0.1248], ["N", 0.5, 0.8333, 0.1248], ["N", 0.5, 0.3333, 0.1248], ["N", 0.6667, 0.6667, 0.1248], ["N", 0.8333, 1.0, 0.1248], ["N", 0.6667, 0.1667, 0.1248], ["N", 0.8333, 0.5, 0.1248], ["N", 0.0, 0.8333, 0.1248], ["N", 1.0, 0.3333, 0.1248], ["Ga", 0.1667, 0.6667, 0.1667], ["Ga", 0.3333, 1.0, 0.1667], ["Ga", 0.1667, 0.1667, 0.1667], ["Ga", 0.3333, 0.5, 0.1667], ["Ga", 0.5, 0.8333, 0.1667], ["Ga", 0.5, 0.3333, 0.1667], ["Ga", 0.6667, 0.6667, 0.1667], ["Ga", 0.8333, 1.0, 0.1667], ["Ga", 0.6667, 0.1667, 0.1667], ["Ga", 0.8333, 0.5, 0.1667], ["Ga", 0.0, 0.8333, 0.1667], ["Ga", 1.0, 0.3333, 0.1667], ["N", 0.0, 0.5, 0.1804], ["N", 0.1667, 0.8333, 0.1804], ["N", 0.0, 0.0, 0.1804], ["N", 0.1667, 0.3333, 0.1804], ["N", 0.3333, 0.6667, 0.1804], ["N", 0.3333, 0.1667, 0.1804], ["N", 0.5, 0.5, 0.1804], ["N", 0.6667, 0.8333, 0.1804], ["N", 0.5, 0.0, 0.1804], ["N", 0.6667, 0.3333, 0.1804], ["N", 0.8333, 0.6667, 0.1804], ["N", 0.8333, 0.1667, 0.1804], ["Ga", 0.0, 0.5, 0.2222], ["Ga", 0.1667, 0.8333, 0.2222], ["Ga", 0.0, 0.0, 0.2222], ["Ga", 0.1667, 0.3333, 0.2222], ["Ga", 0.3333, 0.6667, 0.2222], ["Ga", 0.3333, 0.1667, 0.2222], ["Ga", 0.5, 0.5, 0.2222], ["Ga", 0.6667, 0.8333, 0.2222], ["Ga", 0.5, 0.0, 0.2222], ["Ga", 0.6667, 0.3333, 0.2222], ["Ga", 0.8333, 0.6667, 0.2222], ["Ga", 0.8333, 0.1667, 0.2222], ["N", 0.1667, 0.6667, 0.2359], ["N", 0.3333, 1.0, 0.2359], ["N", 0.1667, 0.1667, 0.2359], ["N", 0.3333, 0.5, 0.2359], ["N", 0.5, 0.8333, 0.2359], ["N", 0.5, 0.3333, 0.2359], ["N", 0.6667, 0.6667, 0.2359], ["N", 0.8333, 1.0, 0.2359], ["N", 0.6667, 0.1667, 0.2359], ["N", 0.8333, 0.5, 0.2359], ["N", 0.0, 0.8333, 0.2359], ["N", 1.0, 0.3333, 0.2359], ["H", 0.3333, 1.0, 0.2577], ["H", 0.1667, 0.1667, 0.2577], ["H", 0.3333, 0.5, 0.2577], ["H", 0.5, 0.8333, 0.2577], ["H", 0.6667, 0.6667, 0.2577], ["H", 0.6667, 0.1667, 0.2577], ["H", 0.8333, 0.5, 0.2577], ["H", 0.0, 0.8333, 0.2577], ["H", 1.0, 0.3333, 0.2577], ["Ga", 0.1387, 0.4475, 0.7504], ["O", 0.8587, 0.0038, 0.8119], ["O", 0.8364, 0.1661, 0.96], ["O", 0.3033, 0.9959, 0.9088], ["Ga", 0.4543, 0.9634, 0.7833], ["Ga", 0.6047, 0.2694, 0.8927], ["Ga", 0.4685, 0.1054, 0.8461], ["O", 0.5156, 0.5035, 0.6403], ["O", 0.5502, 0.6632, 0.7952], ["Ga", 0.5392, 0.2873, 0.7102], ["O", 0.2887, 0.6157, 0.7364], ["O", 0.5464, 0.0774, 0.8148], ["O", 0.9804, 0.5931, 0.6852], ["O", 0.4836, 0.6825, 0.6846], ["O", 0.7467, 0.6045, 0.9052], ["O", 0.9863, 0.0419, 0.6404], ["O", 0.2983, 0.4474, 0.7702], ["Ga", 0.2008, 0.713, 0.7782], ["Ga", 0.9708, 0.1478, 0.7126], ["Ga", 0.8672, 0.6017, 0.8174], ["O", 0.0081, 0.9869, 0.863], ["O", 0.6349, 0.9807, 0.7786], ["O", 0.0997, 0.8836, 0.6862], ["O", 0.5716, 0.7567, 0.7356], ["O", 0.4195, 0.3184, 0.7996], ["O", 0.125, 0.0988, 0.8038], ["O", 0.5474, 0.0822, 0.8799], ["O", 0.9706, 0.9904, 0.9634], ["O", 0.7963, 0.1607, 0.6382], ["Ga", 0.6831, 0.5035, 0.9393], ["O", 0.7668, 0.1069, 0.853], ["O", 0.2825, 0.0328, 0.8514], ["O", 0.9761, 0.4429, 0.7286], ["O", 0.7811, 0.3104, 0.6889], ["Ta", 0.6261, 0.9431, 0.8804], ["O", 0.2198, 0.342, 0.6404], ["O", 0.486, 0.1485, 0.6837], ["O", 0.6277, 0.4781, 0.694], ["O", 0.2113, 0.1754, 0.9027], ["O", 0.5322, 0.3412, 0.9179], ["Ga", 0.971, 0.9509, 0.7858], ["O", 0.0916, 0.3033, 0.8131], ["O", 0.9908, 0.4649, 0.6372], ["O", 0.5554, 0.2989, 0.8552], ["O", 0.6597, 0.0075, 0.6806], ["Ga", 0.5532, 0.3794, 0.7683], ["O", 0.3825, 0.7533, 0.7875], ["O", 0.4485, 0.9606, 0.9611], ["O", 0.7737, 0.0617, 0.9068], ["O", 0.3066, 0.4455, 0.915], ["Ga", 0.7759, 0.6996, 0.7597], ["O", 0.214, 0.3392, 0.9632], ["O", 0.1845, 0.5227, 0.6818], ["O", 0.4094, 0.2754, 0.7381], ["Ga", 0.8689, 0.3331, 0.9407], ["O", 0.7013, 0.822, 0.8748], ["O", 0.2651, 0.5788, 0.8332], ["O", 0.143, 0.8642, 0.9609], ["O", 0.9781, 0.2432, 0.6802], ["O", 0.5235, 0.4862, 0.9596], ["Ga", 0.2364, 0.291, 0.7942], ["O", 0.286, 0.1121, 0.6412], ["Ta", 0.836, 0.7663, 0.8834], ["Ga", 0.1612, 0.1635, 0.657], ["O", 0.3306, 0.6527, 0.9598], ["Ga", 0.9713, 0.8374, 0.9426], ["Ga", 0.6648, 0.488, 0.6555], ["Ga", 0.0842, 0.4652, 0.8193], ["O", 0.7306, 0.3722, 0.9586], ["Ga", 0.5177, 0.8457, 0.6603], ["O", 0.7897, 0.3201, 0.9026], ["O", 0.6774, 0.859, 0.6396], ["O", 0.4876, 0.0016, 0.6388], ["Ga", 0.3266, 0.9785, 0.6627], ["Ta", 0.4563, 0.6669, 0.8276], ["O", 0.8766, 0.9644, 0.6993], ["Ga", 0.5474, 0.4217, 0.8296], ["Ga", 0.5476, 0.5871, 0.7108], ["O", 0.8803, 0.7085, 0.7267], ["O", 0.3706, 0.4395, 0.6982], ["O", 0.8386, 0.6812, 0.849], ["Ta", 0.1737, 0.0058, 0.8836], ["O", 0.837, 0.6507, 0.6417], ["O", 0.6866, 0.4742, 0.8014], ["O", 0.0261, 0.3365, 0.9166], ["Ga", 0.989, 0.6246, 0.724], ["Ga", 0.6479, 0.1616, 0.6628], ["O", 0.6599, 0.321, 0.7425], ["O", 0.9569, 0.5122, 0.8304], ["Ga", 0.8753, 0.2302, 0.884], ["Ga", 0.3155, 0.0032, 0.9464], ["Ga", 0.2348, 0.9501, 0.7538], ["O", 0.6609, 0.3317, 0.6398], ["O", 0.8555, 0.8791, 0.9195], ["Ga", 0.6977, 0.0215, 0.8165], ["O", 0.6519, 0.8668, 0.9611], ["Ga", 0.7019, 0.9411, 0.7462], ["Ga", 0.8239, 0.0002, 0.942], ["O", 0.0369, 0.2529, 0.8658], ["O", 0.1054, 0.272, 0.7384], ["Ga", 0.156, 0.3041, 0.8962], ["O", 0.8295, 0.8892, 0.7578], ["O", 0.1729, 0.822, 0.6387], ["O", 0.9067, 0.7462, 0.7895], ["O", 0.3435, 0.1724, 0.9607], ["Ga", 0.4372, 0.6471, 0.7636], ["O", 0.6043, 0.5506, 0.7489], ["O", 0.3772, 0.6701, 0.6376], ["O", 0.0895, 0.5238, 0.7811], ["Ga", 0.9939, 0.9027, 0.714], ["Ga", 0.3724, 0.3357, 0.9378], ["Ga", 0.2675, 0.2889, 0.721], ["O", 0.1475, 0.7522, 0.7423], ["Ga", 0.3192, 0.6844, 0.7005], ["Ga", 0.0137, 0.7393, 0.6608], ["O", 0.4203, 0.0227, 0.7491], ["Ga", 0.8172, 0.0215, 0.66], ["O", 0.1541, 0.15, 0.696], ["O", 0.0946, 0.9881, 0.748], ["Ta", 0.9884, 0.4193, 0.6745], ["Ga", 0.189, 0.4708, 0.9433], ["Ga", 0.0084, 0.1193, 0.8354], ["O", 0.8387, 0.6669, 0.9601], ["O", 0.4946, 0.5391, 0.846], ["Ga", 0.7913, 0.2818, 0.7283], ["O", 0.362, 0.845, 0.6825], ["O", 0.0301, 0.4789, 0.9599], ["O", 0.5449, 0.8595, 0.8408], ["O", 0.2451, 0.8872, 0.7914], ["O", 0.8136, 0.1298, 0.7343], ["O", 0.4921, 0.8323, 0.9073], ["Ga", 0.3605, 0.5138, 0.6596], ["O", 0.0305, 0.8255, 0.901], ["Ga", 0.4772, 0.8184, 0.9455]]}, "definitions": "The barrier for holes is the channel's valence edge less the insulator's, and that for electrons is the insulator's conduction edge less the channel's. By our own rule, the glass's valence edge passes over one filled level for every 20 anions, which in oxides usually puts it 0.2 to 0.7 eV under the highest, and with nitrogen can put it further. Its conduction edge passes over up to as many empty levels that are spread over fewer than ten atoms.", "run_times": ["r²SCAN and HSE06 on the channel's crystal (4 atoms): 11 s on 16 vCPUs (Intel Xeon).", "melt, quench and vibrations of the glass with PET-MAD, 6 runs (120 atoms): 2,611 to 5,065 s each on 4 vCPUs (AMD EPYC).", "r²SCAN relaxation of the glass in the DFT code, 6 runs (120 atoms): 136 to 478 s each on 16 vCPUs (AMD EPYC, Intel Xeon).", "levels of the glass in the DFT code, once with HSE06 and twice with dielectric-dependent PBE0, 6 runs (120 atoms): 366 to 683 s each on 16 vCPUs (AMD EPYC).", "melt and quench of the insulator on the channel with PET-MAD, 10 runs (302 atoms): 941 to 3,780 s each on 16 vCPUs (AMD EPYC, Intel Xeon).", "r²SCAN relaxation of the stack in the DFT code, 10 runs (392 atoms): 426 to 1,623 s each on 16 vCPUs (AMD EPYC, Intel Xeon)."]}